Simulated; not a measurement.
{"formula": "Nb2Cr2C3", "space_group": "C2/m", "property": "surface energy and work function", "of": {"face": "(0 0 1)", "termination": "Cr, with C at 0.41 Å beneath it as cut"}, "method": {"name": "r²SCAN on a slab", "program": "dft", "known_error": "In our r²SCAN tests on four faces of Fe and Ni, work functions were 0.25 to 1.0 eV too low, and Fe's mean surface energy matched measurement; other magnets' are untested."}, "notes": ["The slab was started in the crystal's magnetic order, and no other was tried at the face.", "The surface stress is rough: in our test on one face of a metal, it went from 0.8 to 1.9 N/m with the mesh and the thickness.", "The moments are sizes, for each element's outermost atoms, however deep those lie. Each is within a sphere whose radius is about 0.4 of its atom's shortest bond, so a change in that bond at the face changes the value by that alone.", "The cut breaks 25.0 Nb–Cr (3.15 Å), 12.5 Cr–C (1.98 Å), 12.5 Cr–Cr (2.64 Å) and 6.3 Nb–Nb (3.57 Å) bonds per nm², for the two new faces together.", "The slab is bare and stoichiometric. A learned potential (PET-OMat) chose its cut and starting positions, from which r²SCAN relaxed it. A reconstruction may have been missed, and no other thickness was tried.", "The remaining notes are on the crystal's structure and ground state.", "r²SCAN can give a metal moments that are too large, or that the real one lacks, and can choose the wrong order."], "structure": {"cell": {"a": 10.358, "b": 3.085, "c": 5.13, "beta": 108.28}, "sites": [["Nb", "4i", 0.387, 0, 0.1561], ["Cr", "4i", 0.1542, 0, 0.3408], ["C", "2a", 0, 0, 0], ["C", "4i", 0.2456, 0, 0.7432]], "relaxed_in": "r²SCAN", "starting_structure": "a calculated one from the Alexandria database", "slab": {"atoms": 42, "thickness_A": 14.6, "surface_cell": {"a": 3.09, "b": 10.36, "gamma": 90.0}}}, "values": {"surface_energy_J_per_m2": 2.1, "work_function_eV": 4.25, "tensile_surface_stress_averaged_over_directions_N_per_m": 1.1, "outer_atoms_move_out_from_slab_middle_A": {"Cr": 0.01}, "moment_within_spheres_of_topmost_atoms_μB": {"Cr": 2.21}, "their_moment_within_spheres_in_the_crystal_μB": {"Cr": 1.2}}, "ground_state": {"method": "r²SCAN", "program": "dft", "energy_above_hull_meV_per_atom": 0, "magnetic_order": "antiferromagnetic"}, "run_times": {"this_property": ["The learned potential PET-OMat, first guess at the structure, which DFT may not use (14 atoms): 9 s on 4 vCPUs (AMD EPYC).", "The learned potential PET-OMat, screening and relaxations of candidate slabs, 4 runs: from 72 s (at most 96 atoms, 1 face) to 3.6 min (at most 96 atoms, 14 faces) on 16 vCPUs (AMD EPYC), summing to 8.8 min.", "r²SCAN relaxation in a fixed cell, 4 runs (spin-polarised, cell with vacuum, 6 steps): from 85 s (42 atoms, 48 k-points) to 2.6 min (56 atoms, 48 k-points) on 16 vCPUs (AMD EPYC), summing to 8.7 min.", "r²SCAN single point, 8 runs (spin-polarised): from 34 s (14 atoms, 1,512 k-points) to 4.0 min (70 atoms, 50 k-points, cell with vacuum) on 16 vCPUs (AMD EPYC), summing to 13 min.", "Together these used 8.3 vCPU-hours.", "These runs were for 4 cuts of its faces together."]}}